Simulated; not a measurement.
{"formula": "V2O3F", "space_group": "Cmcm", "property": "refractive index and optical absorption", "method": {"name": "r²SCAN+U by independent particles, moved to HSE06's gap, without excitons, local fields, phonons or spin–orbit coupling", "program": "dft", "known_error": "We have no test on magnets, and in our tests on 54 other crystals with direct gaps over 1.2 eV, it missed the refractive index measured below the gap by 3% on average."}, "notes": ["The onsets share the error of HSE06's gap. In our tests on seven magnetic oxides of Ti or V, HSE06's gap was 0.9 to 2.2 eV wider than the measured one.", "The remaining notes are on the crystal's structure and ground state.", "In our tests on oxides, the gap in r²SCAN with a U missed measured ones by 0.5 eV on average, and was about as often too wide as too narrow.", "r²SCAN+U can choose the wrong magnetic order, or give one to a crystal that really has none."], "caution": "Some of these results are doubtful; see the notes after them.", "values": {"refractive_index_at_long_wavelengths": 2.29, "electronic_permittivity": 5.23, "refractive_index_at_589_nm": 2.47, "refractive_index_at_589_nm_by_polarisation": {"along a": 2.54, "along b": 2.4, "along c": 2.47}, "birefringence_at_long_wavelengths": 0.11, "birefringence_at_589_nm": 0.14, "abbe_number": null, "onset_of_direct_absorption_at_1_per_μm_eV": 2.71, "onset_above_band_gap_eV": 0.01, "onset_of_direct_absorption_at_10_per_μm_eV": 2.8, "direct_absorption_at_589_nm_per_μm": 0, "efficiency_of_an_ideal_solar_cell_0.5_μm_thick_by_direct_absorption_percent": 8.6}, "structure": {"cell": {"a": 6.281, "b": 7.183, "c": 5.753}, "sites": [["V", "4a", 0, 0, 0], ["V", "4c", 0, 0.435, 0.25], ["O", "4c", 0, 0.1946, 0.25], ["O", "8e", 0.3087, 0, 0], ["F", "4c", 0, 0.8103, 0.25]], "relaxed_in": "r²SCAN+U (U = 1 eV on V)", "starting_structure": "a calculated one from the Materials Project"}, "ground_state": {"method": "r²SCAN+U", "program": "dft", "energy_above_hull_meV_per_atom": 0, "magnetic_order": "antiferromagnetic"}, "notes_on_the_results": {"notes": ["Every transition is moved up by 1.38 eV, which makes the least direct gap 2.70 eV, as in HSE06. That is also its band gap.", "The transition across r²SCAN+U's least direct gap is weak: its Kane energy 2|p|²/m is 0.05 eV, as a mean over polarisations (0.00 along a, 0.16 along b and 0.00 along c). The first transition at that point whose mean Kane energy is 1 eV or more lies 2.05 eV higher.", "The polarisations' onsets lie close together: their spread, from where one reaches 1 per μm to where all do, is 0.06 eV.", "Up to 10 eV, the mean ε₂, smoothed, has peaks of 3.4 at 2.9 eV, 5.4 at 4.9 eV, 5.0 at 6.9 eV and 4.9 at 9.2 eV.", "The mean index rises by 0.2561 from 656 to 486 nm, for an Abbe number of 5.7, which doesn't count, since the crystal absorbs at or near those wavelengths.", "Sunlight (AM1.5G) offers 4.0 mA/cm² above the band gap of 2.70 eV, of which a film 500 nm thick on a mirror, with no reflection at its front, absorbs 3.9. With only the radiative loss of a perfect absorber with that gap, a film's efficiency would be 8.6%. That is as uncertain as the absorption near the edge.", "The shift exceeds the gap that it corrects, so the strength of the absorption near the edge is uncertain. Where that absorption is strong, the index is uncertain too, even at long wavelengths. In a magnet one shift for all transitions is crude, and those within an ion's own shell, which colour many such crystals, are missing. Its magnetic order, with its orbitals, has less symmetry than the given structure, and so adds to any difference between polarisations. Domains, or warmth, would average that part out.", "The order of its spins splits polarisations that the given structure makes alike, so the spread of the onsets is unsure, and the birefringence may owe something to that order.", "The remaining notes are on the crystal's structure and ground state.", "In its magnetic order, a distortion shifts atoms by up to 0.01 Å, which is averaged out in the structure that is given."]}, "run_times": {"this_property": ["HSE06 single point with band energies (24 atoms, 30 k-points, bands at 8 k-points, spin-polarised): 1.8 min on 16 vCPUs (AMD EPYC).", "r²SCAN+U single point with independent-particle optics, 2 runs (24 atoms, 144 k-points, spin-polarised): 61 s (1 k-point for the optics, 70 empty bands) and 23 min (102 empty bands) on 16 vCPUs (AMD EPYC).", "Together these used 6.9 vCPU-hours."]}}